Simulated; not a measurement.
{"formula": "LiMn2Fe2(PO4)4", "space_group": "Pm", "property": "magnetic ground state among collinear orders", "method": {"name": "r²SCAN+U (U = 1.7 eV on Mn and 2.5 eV on Fe)", "program": "dft", "known_error": "On oxides and halides with a U in our tests, it told rightly whether a magnet has a net moment or is an antiferromagnet in 158 of 184, missed measured ordered moments by 0.3 μB on average, and gave an order to 10 of 11 that really have none. Its competing phases and elements may have used any of our builds. Put on one zero, their energies agreed within 0.13 meV per atom in nine of ten, but about one magnetic run in fifty ended in another state."}, "notes": ["The moments are spins alone, and a site's is that within a sphere whose radius is about 0.4 of its atom's shortest bond.", "A label such as Mn1 counts that element's sites, in the structure's order.", "In our tests on oxides, the gap in r²SCAN with a U missed measured ones by 0.5 eV on average, and was about as often too wide as too narrow."], "caution": "Some of these results are doubtful; see the notes after them.", "structure": {"cell": {"a": 4.878, "b": 5.857, "c": 9.966, "beta": 89.74}, "sites": [["Li", "1a", -0.007, 0, 0.0025], ["Mn", "1a", 0.3946, 0, 0.1823], ["Mn", "1b", 0.8379, 0.5, 0.2392], ["Fe", "1a", 0.9656, 0, 0.6678], ["Fe", "1b", 0.4624, 0.5, 0.7185], ["P", "1a", 0.5198, 0, 0.8459], ["P", "1a", 0.8447, 0, 0.3617], ["P", "1b", 0.015, 0.5, 0.5416], ["P", "1b", 0.3041, 0.5, 0.0453], ["O", "1a", 0.149, 0, 0.3472], ["O", "1a", 0.2075, 0, 0.831], ["O", "1a", 0.6036, 0, 0.9916], ["O", "1a", 0.7586, 0, 0.5096], ["O", "1b", 0.0775, 0.5, 0.3915], ["O", "1b", 0.2907, 0.5, 0.8916], ["O", "1b", 0.6079, 0.5, 0.0869], ["O", "1b", 0.7087, 0.5, 0.5658], ["O", "2c", 0.1612, 0.2973, 0.6162], ["O", "2c", 0.153, 0.2882, 0.1026], ["O", "2c", 0.6594, 0.2028, 0.7694], ["O", "2c", 0.7009, 0.2029, 0.2886]], "relaxed_in": "r²SCAN+U (U = 1.7 eV on Mn and 2.5 eV on Fe)", "starting_structure": "a calculated one from the Materials Project"}, "values": {"magnetic_order": "antiferromagnetic", "kind_of_order_is_decided_in_this_method": false, "net_moment_μB_per_formula_unit": 0.0, "site_moments_μB": {"Mn1": [4.11, -4.11], "Mn2": [3.31, -3.31], "Fe1": [3.92, -3.92], "Fe2": [3.95, -3.95], "O2": [0.06, -0.06], "O4": [0.12, -0.12], "O6": [0.09, -0.09], "O8": [0.09, -0.09]}, "list_of_orders": [{"order": "spins opposed in none of the Mn1–Mn2 pairs at 3.70 Å, all of the Fe1–Fe2 pairs at 3.85 Å, none of the Fe2–Mn2 pairs at 5.12 Å and all of the Fe2–Mn1 pairs at 5.49 Å", "energy_meV_per_magnetic_atom": -30}, {"order": "spins opposed in none of the Mn1–Mn2 pairs at 3.70 Å, all of the Fe1–Fe2 pairs at 3.85 Å, all of the Fe2–Mn2 pairs at 5.12 Å and all of the Fe2–Mn1 pairs at 5.49 Å", "energy_meV_per_magnetic_atom": -29}, {"order": "the ground state's order (spins opposed in all of the Mn1–Mn2 pairs at 3.70 Å, all of the Fe1–Fe2 pairs at 3.85 Å, all of the Fe2–Mn2 pairs at 5.12 Å and all of the Fe2–Mn1 pairs at 5.49 Å)", "energy_meV_per_magnetic_atom": -28}, {"order": "Fe opposed to Mn (spins opposed in none of the Mn1–Mn2 pairs at 3.70 Å, none of the Fe1–Fe2 pairs at 3.85 Å, all of the Fe2–Mn2 pairs at 5.12 Å and all of the Fe2–Mn1 pairs at 5.49 Å)", "energy_meV_per_magnetic_atom": -8.3}, {"order": "parallel spins", "energy_meV_per_magnetic_atom": 0}]}, "ground_state": {"method": "r²SCAN+U", "program": "dft", "energy_above_hull_meV_per_atom": 26}, "notes_on_the_results": {"notes": ["By their coarse meshes of k-points, the list's energies can be several meV off.", "The magnetic order is undecided, since the lowest states are too close to rank with confidence. One of them has a net moment of 9.0 μB per formula unit, and the values are for another. Spins are opposed in all of the Mn1–Mn2 pairs at 3.69 Å and in all of the Fe1–Fe2 pairs at 3.84 Å.", "This is the lowest state found from 36 collinear starts. The list's distances and energies, per Mn or Fe atom, are from rougher runs with fewer k-points, on the structure relaxed from parallel spins. With the two compared states relaxed and with the full k-points, this state lies 30 meV per Mn or Fe atom below parallel spins. The order that is lowest in the list has no final run to set against this one, so the pattern of the opposed spins is in doubt. The list leaves out further states, from −27 up.", "The electrons with a U may settle in several states, and this is the lowest that a search found in this cell."]}}